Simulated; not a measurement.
{"formula": "Ta3Al2Si4", "space_group": "C2", "property": "orbital make-up of the electronic states", "method": {"name": "r²SCAN, with Löwdin's projections of the states", "program": "our DFT code", "known_error": "In our tests on 61 crystals, our DFT code and VASP agreed within 0.05 eV on a centre and 1 point on a share nine times in ten, but another choice of orbitals often changes a share by 10 to 60% of itself, and typically moves a centre by 0.1 eV, or by 0.3 for an early metal's d and 0.7 for a metal's p."}, "notes": ["Our DFT code projects the states on free atoms' orbitals, made orthogonal by Löwdin's method, and our own script averages over energy, so counts and shares are approximate.", "A shell's centre is the mean energy of the middle 80% of its filled states, over all its element's atoms, and its marks are the means around their 10% and 90% points. Its count includes its share of the bonds, so a formally empty shell has one too.", "Energies are from the Fermi level, and states are counted down to −17 eV. A shell may have gaps between its marks, so its centre is a mean and needn't be a level. Weight in a distant band can pull a mark far out, and the centre too.", "Densities of states are of both spins, and are converged to about 5%, except beside narrow peaks and in dips. Those at the Fermi level are averaged over about 0.1 eV, so beside a steep edge they take in its tail.", "The rest of the states lies in shells that aren't named, such as most elements' outer s, or in no orbital, as between the atoms. Most metals' empty p shells aren't projected on, so their neighbours' counts and shares take in part of that weight.", "These states are calculated without spin–orbit coupling, which would split Ta 5d."], "values": {"filled_shells": {"Ta 5d": {"electrons_per_atom": 4.3, "centre_eV": -2.35, "lower_mark_eV": -6.5, "upper_mark_eV": -0.6}, "Al 3p": {"electrons_per_atom": 2.1, "centre_eV": -3.96, "lower_mark_eV": -9.8, "upper_mark_eV": -0.9}, "Si 3p": {"electrons_per_atom": 2.7, "centre_eV": -3.71, "lower_mark_eV": -8.2, "upper_mark_eV": -1.1}}, "states_at_the_fermi_level_per_eV_per_atom": 0.16, "mean_states_per_eV_per_atom_in_ranges_from_the_fermi_level": {"−1.5 to 0 eV": 0.65, "−0.3 to 0 eV": 0.22, "0 to 0.3 eV": 0.17, "0 to 1.5 eV": 0.26}, "shares_at_the_fermi_level_percent": {"Ta 5d": 64, "Si 3p": 16, "Al 3p": 10, "the rest": 10}, "states_at_the_fermi_level_per_eV_per_atom_of_its_element": {"Ta 5d": 0.31, "Al 3p": 0.069, "Si 3p": 0.059}}, "structure": {"cell": {"a": 4.826, "b": 8.382, "c": 6.693, "beta": 90.16}, "sites": [["Ta", "2a", 0, 0, 0], ["Ta", "4c", 0.2318, 0.2259, 0.6746], ["Al", "4c", 0.2457, 0.8982, 0.6622], ["Si", "2a", 0, 0.3357, 0], ["Si", "2a", 0, 0.6517, 0], ["Si", "4c", 0.2328, 0.5632, 0.6663]], "relaxed_in": "r²SCAN", "starting_structure": "a calculated one, made by putting other elements into a structure from the Materials Project or the Crystallography Open Database and relaxing it with the learned potential PET-OMat"}, "ground_state": {"method": "r²SCAN", "program": "our DFT code", "energy_above_hull_meV_per_atom": 42, "magnetic_order": "none"}, "notes_on_the_results": {"notes": ["Within 1.5 eV of the Fermi level the density of states, per eV and atom and averaged over about 0.1 eV, is highest (1.05) at −1.15 eV. It stays above half of that from −2.48 to −0.58 eV, which reaches beyond those 1.5 eV. Within 1.5 eV of the Fermi level it is lowest (0.16) at the Fermi level."]}, "run_times": {"this_property": ["Our DFT code, r²SCAN single point with density of states (9 atoms, 486 k-points, 2,560-point k-mesh for the density of states): 42 s on 16 vCPUs (AMD EPYC)."]}}